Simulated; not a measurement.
{"formula": "Sr3ScP3", "space_group": "P2_1/c", "property": "point defect", "of": {"defect": "interstitial Sr"}, "method": {"name": "HSE06 supercell at one k-point, with the atoms held where r²SCAN+rVV10 left them after a search in PBEsol, and corrected for its size", "program": "VASP 6.6.1, with our DFT code for the band gap and the permittivities, and pydefect 0.10.1 for the correction"}, "notes": ["Charges from +2 to 0 were calculated, in a supercell of 56 atoms whose images lie 11.6 Å apart. There, at one mean-value k-point, away from Γ, VASP relaxed six defect structures with PBEsol, and then, with r²SCAN+rVV10, the best at each charge that the defect held. A relaxation stops, often at its first step in the second functional, once it is predicted to gain under 4 meV more in the first or 8 meV in the second, and that gain is counted. One that runs out of steps may have up to 50 meV left. The size correction (after Kumagai and Oba) uses a static permittivity of 13.9 to 14.9 by axis.", "Only its likeliest places were calculated, so a lower one may have been missed. Only the nearest neighbours are listed, so longer bonds may be left out.", "The remaining notes are on the crystal's structure and ground state.", "The gap in r²SCAN+rVV10 is typically 20 to 30% too narrow, by our tests."], "caution": "Some of these results are doubtful; see the notes after them.", "values": {"host_band_gap_eV": 2.35, "stable_charges": [2, 1, 0], "further_charges_may_be_stable": true, "transition_levels": [{"charges": "+2/+1", "above_valence_band_eV": 1.82, "below_conduction_band_eV": 0.53}, {"charges": "+1/0", "above_valence_band_eV": null, "below_conduction_band_eV": null}]}, "structure": {"cell": {"a": 8.717, "b": 7.664, "c": 12.157, "beta": 96.72}, "sites": [["Sr", "4e", 0.0901, 0.1666, 0.1269], ["Sr", "4e", 0.3125, 0.7356, 0.79], ["Sr", "4e", 0.4008, 0.2336, 0.9201], ["Sc", "4e", 0.1716, 0.5882, 0.0486], ["P", "4e", 0.0842, 0.0584, 0.3644], ["P", "4e", 0.2584, 0.6068, 0.5131], ["P", "4e", 0.3805, 0.0766, 0.6636]], "relaxed_in": "r²SCAN+rVV10", "starting_structure": "a calculated one from the Alexandria database"}, "ground_state": {"method": "r²SCAN+rVV10", "program": "our DFT code", "energy_above_hull_meV_per_atom": 33, "magnetic_order": "none"}, "notes_on_the_results": {"notes": ["VASP then ran HSE06 on four of the defect's structures and on the perfect cell, with the atoms held. Those are the states that were stable in r²SCAN or might become so, and the hybrid hasn't tested any other charge. The valence-band top is the perfect cell's highest level, moved by r²SCAN's step from its k-point to the true top, and the gap of 2.3 eV is HSE06's by our DFT code.", "As the Fermi level rises through the gap, the defect's charge goes from +2 to +1, then 0. (+2/+1) lies 1.82 eV above the valence-band top and 0.53 eV below the conduction-band bottom. (+1/0) isn't settled: at a charge of 0, a further electron may well be held like the one before it, but this method can't show by how much. It isn't known whether the defect can turn negative.", "Counting from the valence-band top, the study from r²SCAN+rVV10's energies, in the same gap, has (+2/+1) at 1.73 eV; (+1/0) not settled. That study's energy at a charge of +1 isn't plain r²SCAN's, whose self-interaction tends to spread a carrier. The trapped electron's energy is taken from its orbital, as calculated in the same structure without that carrier.", "At a charge of +2, it has 5 P at 2.86 to 3.45 Å and 3 Sr at 3.16 to 3.48 Å. At a charge of +1, with one unpaired electron and 68% of the atoms' spin on two Sc, it has 4 P at 2.86 to 3.06 Å and 3 Sr at 3.13 to 3.47 Å.", "With self-interaction taken out, the study in r²SCAN traps an electron 0.62 eV from the conduction-band bottom, at a charge of +1. Methods can differ by half an eV or more on such a carrier, even on one structure.", "These further numbers aren't settled. By HSE06's own states, at +2, +1 and 0, (+1/0) lies 0.01 eV inside the conduction band. The energy of so spread an electron depends on the cell. At its one k-point, the perfect crystal's lowest empty level lies 0.09 eV above the conduction-band bottom, and the electron gains up to 0.08 eV by exchange with itself.", "The remaining notes are on the crystal's structure and ground state.", "The crystal lies 33 meV per atom above another structure of this formula, one built by analogy with a form of Sr₃InP₃, in space group Pnma."], "on_the_method": {"known_error": "This sort of defect wasn't checked systematically, but donors' levels deeper than 0.1 eV were 0.3 eV from measured ones on average, and anion vacancies' 0.5 eV."}}, "run_times": {"this_property": ["Our DFT code, r²SCAN single point (28 atoms, 18 k-points): 25 s on 4 vCPUs (Intel Xeon).", "Our DFT code, r²SCAN single point (28 atoms, 48 k-points): 15 s on 16 vCPUs (AMD EPYC).", "Our DFT code, r²SCAN single point with band energies, 4 runs (28 atoms): from 14 s (18 k-points, bands at 24 k-points) to 28 s (18 k-points, bands at 58 k-points) on 16 vCPUs, summing to 77 s.", "Our DFT code, HSE06 single point with band energies (28 atoms, 12 k-points, bands at 3 k-points): 4.4 min on 32 vCPUs (Intel Xeon).", "Our DFT code, r²SCAN DFPT Γ-point phonons, permittivity and Born charges with their ground state (28 atoms, 18 k-points, further k-points of its own for the field's response): 5.0 min on 16 vCPUs (Intel Xeon).", "pydefect, finite-size charge corrections, 15 runs: 1 to 5 s each on 4 vCPUs (AMD EPYC), summing to 41 s.", "Its runs, timed or not, include those on the perfect crystal, and the semilocal search for the defect's structures."]}}